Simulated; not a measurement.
{"formula": "FeWO4", "space_group": "P2/c", "property": "relaxed structure and ground state", "method": {"name": "optB86b-vdW", "program": "VASP 6.6.1", "in_general": "The crystal is relaxed with density functional theory in VASP, a plane-wave PAW code, using optB86b-vdW, a nonlocal van der Waals functional, with spin. DFT starts from a learned potential's guess (PET-MAD or PET-OMat) where that lies near the starting structure, and from the starting structure too where the guess goes far. A few collinear magnetic orders are tried wherever a moment survives, and the relaxation keeps the starting symmetry unless such an order lowers it. All this is at 0 K, for perfectly ordered crystals, without zero-point energy, spin–orbit coupling or a Hubbard U. VASP gives the energies, forces and stresses, and our own optimiser moves the atoms and the cell, with the stress corrected for the finite cutoff.", "caveats": ["This functional's exchange is a GGA's, which makes a magnetic insulator's gap far too narrow, or closes it. In our test rev-vdW-DF2 gave NiCl₂ 1.0 eV, where HSE06 gave 4.2.", "The ground state's runs didn't search the filling of the open d or f shell, so a state of lower energy, perhaps with a gap, may have been missed."]}, "notes": ["This functional's exchange is a GGA's, which makes a magnetic insulator's gap far too narrow, or closes it. In our test rev-vdW-DF2 gave NiCl₂ 1.0 eV, where HSE06 gave 4.2."], "values": {"volume_Å3_per_atom": 10.95, "density_g_per_cm3": 7.68, "band_gap_eV": 0.0, "magnetic_order": "antiferromagnetic", "net_spin_moment_μB_per_formula_unit": 0.0, "largest_atomic_spin_moment_μB": 3.27}, "structure": {"cell": {"a": 4.67, "b": 5.686, "c": 4.949, "beta": 89.28}, "sites": [["Fe", "2e", 0, 0.1508, 0.25], ["W", "2f", 0.5, 0.6738, 0.25], ["O", "4g", 0.2431, 0.1263, 0.5992], ["O", "4g", 0.2786, 0.3881, 0.074]], "relaxed_in": "optB86b-vdW", "starting_structure": "a measured one from the Crystallography Open Database", "before_relaxation": {"space_group": "P2/c", "cell": {"a": 4.73, "b": 5.703, "c": 4.952, "beta": 90}, "sites": [["Fe", "2e", 0, 0.1744, 0.25], ["W", "2f", 0.5, 0.6799, 0.25], ["O", "4g", 0.2462, 0.1256, 0.6096], ["O", "4g", 0.2841, 0.395, 0.066]]}}, "measured": ["Measured at an unlisted temperature: a = 4.730 Å, b = 5.703 Å, c = 4.952 Å and β = 90.00° (Zeitschrift für Kristallographie 124, 192, 1967; COD 9008124). The relaxed volume is 1.6% smaller. In the measured cell, the relaxed fractional coordinates put every atom within 0.14 Å of its measured place."], "notes_on_the_results": {"notes": ["Relaxed FeWO₄: space group P2/c, 12 atoms in the primitive cell, 10.95 Å³ per atom, 7.68 g/cm³", "Neighbours: Fe has 6 O (2 at 2.06 and 4 at 2.08 Å) [FeO₆ octahedron, angles 81 to 98°]. W has 6 O (2 at 1.82, 2 at 1.93 and 2 at 2.12 Å) [WO₆ octahedron, uneven bonds, angles 77 to 103°]. O1 has 1 W at 1.82 Å and 2 Fe at 2.08 Å. O2 has 2 W at 1.93 and 2.12 Å and 1 Fe at 2.06 Å. The shortest Fe–Fe distance is 3.01 Å, W–W 3.17 Å and Fe–W 3.52 Å.", "Elemental Fe couldn't be calculated in optB86b-vdW, so there is no formation energy.", "Magnetism: antiferromagnetic, with no net moment. Spins are parallel out to 3.01 Å, and opposed in half of the Fe–Fe pairs at 4.67 Å and in none at 4.95 Å. The spins form alternating (100) layers, 4.7 Å apart. The moments within atomic spheres, whose radii are about 0.4 of each atom's shortest bond and so grow with it, are Fe ±3.27, O1 ±0.05 μB.", "This is the lowest state found from 13 collinear starts. On the structure relaxed from parallel spins, rougher runs with fewer k-points give the states these energies in meV per Fe, by the share of Fe–Fe pairs that are opposed: this order (none at 3.04 Å, none at 4.65 Å, all at 4.67 Å and none at 5.69 Å), −11.3; none at 3.04 Å, all at 4.65 Å, all at 4.67 Å and all at 5.69 Å, −7.0; none at 3.04 Å, all at 4.65 Å, none at 4.67 Å and all at 5.69 Å, −2.8; parallel, 0; all at 3.04 Å, all at 4.65 Å, none at 4.67 Å and none at 5.69 Å, +82. With each relaxed and with the full k-points, this state lies 12.7 meV per Fe below parallel spins. The list leaves out further states, from +34 up.", "Band gap (optB86b-vdW): none, or under 0.05 eV, as the valence and conduction bands touch or nearly do. They are at most 0.03 eV apart, and the search goes no further. The density of states at the Fermi level, averaged over about 0.1 eV, is 0.30 per eV per atom."]}, "run_times": {"this_calculation": ["VASP, optB86b-vdW single point, 9 runs (12 atoms): from 82 s (36 k-points, spin-polarised, light settings) to 8.8 min (360 k-points, spin-polarised) on 16 vCPUs (AMD EPYC), summing to 32 min.", "VASP, optB86b-vdW single point, 12 runs (24 atoms, spin-polarised): from 3.5 min (48 k-points, light settings) to 25 min (180 k-points) on 32 vCPUs, summing to 74 min.", "The learned potential PET-OMat, finite-difference Hessian to precondition DFT's relaxation, 5 runs: from 7 s (12 atoms) to 9 s (24 atoms) on 4 vCPUs (AMD EPYC), summing to 41 s.", "VASP, optB86b-vdW relaxation, 3 runs (12 atoms): from 7.2 min (160 k-points, 3 steps) to 24 min (144 k-points, spin-polarised, 5 steps) on 16 vCPUs, summing to 51 min.", "VASP, optB86b-vdW relaxation, 2 runs (24 atoms, spin-polarised): 20 min (72 k-points, 4 steps) and 40 min (90 k-points, 6 steps) on 32 vCPUs (Intel Xeon).", "VASP, optB86b-vdW single point with band energies (24 atoms, 180 k-points, bands at 163 k-points, spin-polarised): 24 min on 32 vCPUs (AMD EPYC).", "Together these used 106 vCPU-hours."]}}